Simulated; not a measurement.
{"formula": "Sn2P2Se6", "space_group": "P2_1/c", "property": "an insulator's quasiparticle gap, as photoemission measures it", "method": {"name": "G₀W₀, starting from the crystal as relaxed in r²SCAN+rVV10", "program": "dft", "settings": {"start": "HSE06"}, "as_run": ["G₀W₀ from HSE06, by the DFT code, on the structure that r²SCAN+rVV10 relaxed in the DFT code, with the screening's full dependence on frequency and without spin–orbit coupling or phonons."], "by_quantity": ["band gap, least direct gap: G₀W₀ from HSE06"], "in_general": "One step of many-body perturbation theory corrects a starting functional's band edges for screened exchange and correlation. Excitons, phonons and spin–orbit coupling, which usually lower absorption edges, are left out. Started from r²SCAN it averaged 0.1 eV above 24 simple solids' measured gaps, and started from HSE06 0.3, scattering by 0.2. From r²SCAN, shallow filled d levels left gaps too narrow, by 1.4 eV in CuCl and 0.5 in ZnO, probably partly because our basis is incomplete. The DFT code calculates the quasiparticle levels. Our own scripts extrapolate them in plane waves and k-points, interpolate the corrections onto the crystal's denser bands, and for heavy atoms may estimate spin–orbit coupling from its effect in r²SCAN."}, "notes": ["G₀W₀ from HSE06, by the DFT code, on the structure that r²SCAN+rVV10 relaxed in the DFT code, with the screening's full dependence on frequency and without spin–orbit coupling or phonons."], "caution": "Some of these results are doubtful; see the notes after them.", "values": {"band_gap_by_G₀W₀_from_HSE06_in_eV": 2.1, "least_direct_gap_by_G₀W₀_from_HSE06_in_eV": 2.24, "excess_of_the_least_direct_gap_over_the_band_gap_by_G₀W₀_from_HSE06_in_eV": 0.14}, "structure": {"cell": {"a": 6.852, "b": 7.673, "c": 11.909, "beta": 124.36}, "sites": [["Sn", "4e", 0.2482, 0.128, 0.2891], ["P", "4e", 0.1224, 0.6062, 0.0673], ["Se", "4e", 0.1048, 0.1881, 0.9412], ["Se", "4e", 0.2912, 0.6985, 0.9646], ["Se", "4e", 0.3783, 0.0065, 0.7669]], "relaxed_in": "r²SCAN+rVV10", "starting_structure": "a measured one from the Crystallography Open Database"}, "notes_on_the_results": {"notes": ["Band gap by G₀W₀: 2.10 eV, indirect, from a point near k = (0, 0.3, 0) to a point near k = (0.42, 0.03, −0.76). The least direct gap is 2.24 eV, at a point near k = (0.43, 0.02, −0.7). Here k is in the reciprocal axes of the conventional cell.", "In HSE06, G₀W₀'s two edge states lie 1.71 eV apart. With bare exact exchange in place of HSE06's exchange and correlation they would lie 6.2 eV apart, so screening takes back 4.1 eV. The quasiparticles' weights Z are 0.78 at the top and 0.80 at the bottom.", "Convergence: 16 k-points, with the screening and the empty bands cut off at 100 eV, give an unconverged 1.93 eV. Extrapolating the mesh, from 4 and 16 points, changes that by −0.01 eV. Extrapolating the basis, by runs with harder PAW files and cutoffs of up to 260 eV on a coarser mesh, from r²SCAN, and by a remainder that is fitted to higher cutoffs in small cells, changes it by +0.18 eV. An edge lies between the mesh's points, where the correction is interpolated. The numerical error is about ±0.06 eV, mostly from the basis.", "Spin–orbit coupling narrows r²SCAN's gap by 0.03 eV."], "on_the_method": {"caveats": ["An edge lies between the mesh's points, where the correction is interpolated. The numerical error is about ±0.06 eV, mostly from the basis."], "uncertainty_of_the_calculation": {"band gap": "0.06 eV"}}}, "run_times": {"this_calculation": ["G₀W₀@HSE06 quasiparticle energies with their ground state (20 atoms, 4 k-points, 1,308 bands, 100 eV screening cutoff): 50 s on 16 vCPUs (Intel Xeon).", "G₀W₀@HSE06 quasiparticle energies with their ground state (20 atoms, 16 k-points, 1,308 bands, 100 eV screening cutoff): 2.5 min on 60 vCPUs (AMD EPYC).", "G₀W₀@r²SCAN quasiparticle energies with their ground state, 2 runs (20 atoms, 2 k-points): 54 s (1,308 bands, 100 eV screening cutoff) and 79 s (1,413 bands, 105 eV screening cutoff) on 4 vCPUs (AMD EPYC).", "G₀W₀@r²SCAN quasiparticle energies with their ground state (20 atoms, 2 k-points, 2,637 bands, 165 eV screening cutoff): 36 s on 16 vCPUs (AMD EPYC).", "G₀W₀@r²SCAN quasiparticle energies with their ground state (20 atoms, 2 k-points, 5,070 bands, 260 eV screening cutoff): 2.5 min on 60 vCPUs (AMD EPYC).", "r²SCAN+rVV10 single point with band energies (20 atoms, 24 k-points, bands at 2 k-points): 14 s on 4 vCPUs (AMD EPYC).", "r²SCAN single point (20 atoms, 24 k-points): 20 s on 4 vCPUs (AMD EPYC).", "r²SCAN single point (20 atoms, 72 k-points): 13 s on 16 vCPUs (AMD EPYC).", "r²SCAN single point with band energies, 3 runs (20 atoms, 24 k-points): from 14 s (bands at 44 k-points) to 22 s (bands at 71 k-points) on 16 vCPUs (AMD EPYC), summing to 52 s.", "r²SCAN single point with band energies (20 atoms, 24 k-points, bands at 4 k-points): 14 s on 4 vCPUs (AMD EPYC).", "r²SCAN+SOC single point with band energies (20 atoms, 24 k-points, with a search for the band edges over many further k-points): 31 s on 16 vCPUs (AMD EPYC).", "Together these used 6.0 vCPU-hours."]}}